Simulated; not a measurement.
{"formula": "Rb3Mo10O30", "space_group": "C2/m", "property": "Bader charges", "method": {"name": "r²SCAN+U (U = 2.7 eV on Mo), with Bader's analysis of the density", "program": "our DFT code", "known_error": "In our tests on over 100 crystals, our DFT code's and VASP's mean charges of an element differed by 0.01 e in the median, and by about 0.3 e at most, in perchlorates, where our DFT code's match a calculation with all the electrons."}, "notes": ["Sites are numbered by element in the order of the structure's list, and are given only where an element's atoms differ by 0.05 e or more.", "A Bader charge is not an oxidation state: in a salt it's usually smaller, and in an alloy it also counts how the atoms share the space.", "Our own script averages the atoms' charges, and gives any maximum of the density on a bond between two like atoms of a non-metal or metalloid to those atoms.", "Electrons between the atoms, as in an electride, count as an atom's unless the density has a maximum there.", "The remaining notes are on the crystal's structure and ground state.", "r²SCAN+U can choose the wrong magnetic order, or give one to a crystal that really has none."], "caution": "The crystal's structure or ground state is in some doubt; see the notes after the results.", "values": {"mean_charges_e": {"Rb": 0.92, "Mo": 2.79, "O": -1.02}, "charges_of_unlike_sites_e": {"O1": -1.06, "O2": -1.03, "O3": -1.07, "O4": -0.89, "O5": -0.9, "O6": -1.15, "O7": -1.18, "O8": -1.14, "O9": -0.85, "O10": -0.86, "O11": -1.17}, "mean_basin_volumes_Å3": {"Rb": 26.5, "Mo": 9.3, "O": 15.0}}, "structure": {"cell": {"a": 18.964, "b": 7.554, "c": 10.252, "beta": 120.13}, "sites": [["Rb", "2a", 0, 0, 0], ["Rb", "4i", 0.3196, 0, 0.7792], ["Mo", "4i", 0.2768, 0, 0.3265], ["Mo", "8j", 0.0769, 0.2434, 0.4583], ["Mo", "8j", 0.1395, 0.2507, 0.844], ["O", "4e", 0.25, 0.25, 0], ["O", "4i", 0.0765, 0, 0.492], ["O", "4i", 0.1423, 0, 0.8267], ["O", "4i", 0.1855, 0, 0.1621], ["O", "4i", 0.2524, 0, 0.4657], ["O", "4i", 0.3436, 0, 0.189], ["O", "4i", 0.4118, 0, 0.5079], ["O", "8j", 0.0399, 0.2571, 0.6447], ["O", "8j", 0.0917, 0.2801, 0.9435], ["O", "8j", 0.095, 0.237, 0.313], ["O", "8j", 0.1832, 0.2589, 0.6596]], "relaxed_in": "r²SCAN+U (U = 2.7 eV on Mo)", "starting_structure": "a calculated one from the Materials Project"}, "ground_state": {"method": "r²SCAN+U", "program": "our DFT code", "energy_above_hull_meV_per_atom": 3, "magnetic_order": "ferromagnetic"}, "notes_on_the_results": {"notes": ["The remaining notes are on the crystal's structure and ground state.", "The crystal comes out as a metal with its U, which suits insulators: a U favours moments, and an order of charges or orbitals that would open a gap can be missed."]}, "run_times": {"this_property": ["Our DFT code, r²SCAN+U single point with Bader charges (43 atoms, 160 k-points, spin-polarised): 2.5 min on 16 vCPUs (AMD EPYC)."]}}